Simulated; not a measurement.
{"formula": "Sr2MnInTe5", "space_group": "Cmc2_1", "property": "band gap", "method": {"name": "HSE06, without phonons or spin–orbit coupling", "program": "dft", "known_error": "In our tests HSE06 left no gap in two magnets that are measured to have one of about 1 eV or more."}, "notes": ["The calculation keeps the crystal's symmetry, so it could miss a gap that needs orbitals or charges to order, or atoms to pair.", "The remaining notes are on the crystal's structure and ground state.", "r²SCAN+rVV10 can give a metal moments that are too large, or that the real one lacks, and can choose the wrong order."], "caution": "The crystal's structure or ground state is in some doubt; see the notes after the results.", "structure": {"cell": {"a": 4.342, "b": 20.203, "c": 13.694}, "sites": [["Sr", "4a", 0, 0.102, 0], ["Sr", "4a", 0, 0.1243, 0.3524], ["Mn", "4a", 0, 0.2365, 0.6144], ["In", "4a", 0, 0.4261, 0.2063], ["Te", "4a", 0, 0.0558, 0.5837], ["Te", "4a", 0, 0.2684, 0.9795], ["Te", "4a", 0, 0.2881, 0.2426], ["Te", "4a", 0, 0.3687, 0.6687], ["Te", "4a", 0, 0.4923, 0.38]], "relaxed_in": "r²SCAN+rVV10", "starting_structure": "a calculated one from the Alexandria database"}, "values": {"band_gap_eV": 0.0}, "ground_state": {"method": "r²SCAN+rVV10", "program": "dft", "energy_above_hull_meV_per_atom": 80, "band_gap_eV": 0.0, "band_gap_with_spin_orbit_eV": 0.0, "magnetic_order": "ferromagnetic", "kind_of_order_is_decided_in_this_method": false}, "notes_on_the_results": {"notes": ["The valence and conduction bands overlap, by at least 0.55 eV.", "It isn't counted as a half-metal in HSE06: the minority spin has a gap of 1.52 eV, but the Fermi level lies at or beyond its lower edge.", "The remaining notes are on the crystal's structure and ground state.", "The magnetic order is undecided, since the lowest states are too close to rank with confidence."]}, "run_times": {"this_property": ["HSE06 single point with band energies, 2 runs (18 atoms, 24 k-points, spin-polarised): 2.5 min (bands at 10 k-points) and 2.9 min (bands at 9 k-points) on 32 vCPUs (AMD EPYC).", "PBEsol+U single point, 2 runs (18 atoms, 10 k-points, spin-polarised): 13 to 24 s each on 4 vCPUs (AMD EPYC).", "PBEsol+U search for the lowest filling of the orbitals (18 atoms, 10 k-points, spin-polarised, light settings): 36 s on 4 vCPUs (AMD EPYC).", "Together these used 3.0 vCPU-hours."]}}